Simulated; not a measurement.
{"formula": "Ba2TiSe3S", "space_group": "Immm", "property": "optical response and colour of a metal", "method": {"name": "r²SCAN+rVV10", "program": "dft", "known_error": "In our tests on 21 metals, its reflectance near 633 nm missed the measured one by 4 percentage points in the median, but by 19 to 28 in copper, TiN and AuAl₂, and in an earlier test by 38 in VN."}, "notes": ["The spectrum is that of independent particles, without local fields or spin–orbit coupling. The free electrons' damping isn't calculated, but taken as 0.1 eV. The transitions between bands are smeared by 0.1 eV, and their lifetimes, which would smooth peaks and dips, are left out.", "A reflectance is a flat surface's at normal incidence, and the colour is that of its mirror reflection in daylight. They and ε are means over polarisations. The film is free-standing and has that mean ε, and the sunlight is AM1.5G. The sphere is far smaller than the wavelength, and a value for a range is a mean over photon energy."], "caution": "Some of these results are doubtful; see the notes after them.", "values": {"unscreened_plasma_energy_of_free_electrons_eV": null, "polarisation_of_plasmon_and_onset": "none, as they are those of the mean ε", "lowest_plasmon_eV": null, "interband_onset_eV": null, "reflectance_percent": {"450 nm": 28, "550 nm": 37, "633 nm": 40, "650 nm": 41}, "permittivity_at_633_nm": {"ε1": 4.8, "ε2": 12}, "interband_ε2": {"0.5 eV": 2.7, "0.75 eV": 1.5, "1 eV": 2.6, "1.25 eV": 5.3, "1.5 eV": 9.8, "2 eV": 11, "3 eV": 2.9, "5 eV": 8.6}, "colour_CIELAB": {"L*": 67, "a*": -1, "b*": 13, "C*": 13}, "sunlight_absorbed_by_an_opaque_piece_percent": 66, "daylight_through_a_10_nm_film_percent": 44, "width_of_hyperbolic_range_eV": 0.0, "absorption_of_a_small_sphere_in_water_um2_per_um3": {"400 to 700 nm": 21, "700 to 1350 nm": 3.0}, "mean_interband_ε2_from_800_to_2500_nm": 4.1}, "structure": {"cell": {"a": 4.757, "b": 4.969, "c": 16.338}, "sites": [["Ba", "4i", 0, 0, 0.3589], ["Ti", "2a", 0, 0, 0], ["Se", "2d", 0.5, 0, 0.5], ["Se", "4i", 0, 0, 0.1612], ["S", "2b", 0, 0.5, 0.5]], "relaxed_in": "r²SCAN+rVV10", "starting_structure": "a calculated one from the Alexandria database"}, "ground_state": {"method": "r²SCAN+rVV10", "program": "dft", "energy_above_hull_meV_per_atom": 25, "magnetic_order": "none"}, "notes_on_the_results": {"notes": ["In this method it is a semimetal, whose few free carriers depend on how the Fermi level is smeared. Their plasma energy comes out about 0.3 eV (0.4 along a, 0.4 along b and 0.0 along c), which is too rough to count as a value, and the plasmon gets none either.", "Up to 8 eV, the mean ε₂ of the transitions between bands has local peaks of 13 at 1.8 eV and 8.4 at 5.1 eV. It is already over 1 at 0.3 eV, the lowest energy that is looked at, so no onset is given.", "At 633 nm, depending on the polarisation, it reflects 42% along a, 44% along b and 35% along c, a contrast of 8 points by the unrounded values.", "Between 0.5 and 5 eV, a small sphere of it in water absorbs with its most prominent peak at 2.80 eV, where its cross-section for each volume is 33 μm² per μm³ and ε is −0.03 + 4.0i for the polarisation that absorbs most. The sphere's plasmon needs ε₁ near −3.5 and a small ε₂.", "From 6.46 eV to 7.96 eV, ε₁ is negative for one polarisation and positive for another, and that is the widest of several such stretches. But to count as hyperbolic it has to be larger in size than ε₂ in both, and no such range is 0.05 eV wide. Within that stretch it comes nearest at 7.77 eV, where ε is −0.57 + 3.4i along a, −0.04 + 3.8i along b and 0.61 + 3.8i along c.", "The remaining notes are on the crystal's structure and ground state.", "The ground state's bands, in r²SCAN+rVV10, touch or overlap only slightly, and that functional can close a real gap."]}, "run_times": {"this_property": ["r²SCAN+rVV10 single point with independent-particle optics (7 atoms, 336 k-points, 69 empty bands): 28 min on 4 vCPUs (AMD EPYC)."]}}